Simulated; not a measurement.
{"formula": "Mg11Pd4In9", "space_group": "Cmmm", "property": "orbital make-up of the electronic states", "method": {"name": "r²SCAN, with Löwdin's projections of the states", "program": "our DFT code", "known_error": "In our tests on 61 crystals, our DFT code and VASP agreed within 0.05 eV on a centre and 1 point on a share nine times in ten, but another choice of orbitals often changes a share by 10 to 60% of itself, and typically moves a centre by 0.1 eV, or by 0.3 for an early metal's d and 0.7 for a metal's p."}, "notes": ["Our DFT code projects the states on free atoms' orbitals, made orthogonal by Löwdin's method, and our own script averages over energy, so counts and shares are approximate.", "A shell's centre is the mean energy of the middle 80% of its filled states, over all its element's atoms, and its marks are the means around their 10% and 90% points. Its count includes its share of the bonds, so a formally empty shell has one too.", "Energies are from the Fermi level, and states are counted down to −12 eV, or −17 for In 5s and In 5p. A shell may have gaps between its marks, so its centre is a mean and needn't be a level. Weight in a distant band can pull a mark far out, and the centre too.", "Densities of states are of both spins, and are converged to about 5%, except beside narrow peaks and in dips. Those at the Fermi level are averaged over about 0.1 eV, so beside a steep edge they take in its tail.", "The rest of the states lies in shells that aren't named, such as most elements' outer s, or in no orbital, as between the atoms. Most metals' empty p shells aren't projected on, so their neighbours' counts and shares take in part of that weight.", "These states are calculated without spin–orbit coupling, which would split In 5p."], "structure": {"cell": {"a": 13.907, "b": 20.693, "c": 3.406}, "sites": [["Mg", "2a", 0, 0, 0], ["Mg", "4g", 0.3125, 0, 0], ["Mg", "4i", 0, 0.1559, 0], ["Mg", "4i", 0, 0.3734, 0], ["Mg", "8p", 0.2438, 0.1724, 0], ["Pd", "8q", 0.1495, 0.3995, 0.5], ["In", "2c", 0.5, 0, 0.5], ["In", "8q", 0.108, 0.2614, 0.5], ["In", "8q", 0.1473, 0.0735, 0.5]], "relaxed_in": "r²SCAN", "starting_structure": "a calculated one from the Alexandria database"}, "values": {"filled_shells": {"Pd 4d": {"electrons_per_atom": 9.6, "centre_eV": -3.39, "lower_mark_eV": -4.3, "upper_mark_eV": -2.3}, "In 5s": {"electrons_per_atom": 1.4, "centre_eV": -5.6, "lower_mark_eV": -8.4, "upper_mark_eV": -1.5}, "In 5p": {"electrons_per_atom": 2.8, "centre_eV": -3.01, "lower_mark_eV": -6.5, "upper_mark_eV": -0.6}}, "states_at_the_fermi_level_per_eV_per_atom": 0.29, "mean_states_per_eV_per_atom_in_ranges_from_the_fermi_level": {"−1.5 to 0 eV": 0.34, "−0.3 to 0 eV": 0.29, "0 to 0.3 eV": 0.31, "0 to 1.5 eV": 0.34}, "shares_at_the_fermi_level_percent": {"In 5p": 56, "In 5s": 13, "Pd 4d": 7, "the rest": 25}, "states_at_the_fermi_level_per_eV_per_atom_of_its_element": {"Pd 4d": 0.11, "In 5s": 0.098, "In 5p": 0.43}}, "ground_state": {"method": "r²SCAN", "program": "our DFT code", "energy_above_hull_meV_per_atom": 6, "magnetic_order": "none"}, "notes_on_the_results": {"notes": ["Within 1.5 eV of the Fermi level the density of states, per eV and atom and averaged over about 0.1 eV, is highest (0.40) at −0.90 eV. Within 1.5 eV of the Fermi level it is lowest (0.29) at −0.05 eV."]}, "run_times": {"this_property": ["Our DFT code, r²SCAN single point with density of states (24 atoms, 90 k-points, 684-point k-mesh for the density of states): 50 s on 16 vCPUs (AMD EPYC)."]}}